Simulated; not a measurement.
{"subject": "Segregation of Mg to the coincidence interface of Rh(111) with Al-terminated α-Al2O3(0001)", "series": ["Guests at the coincidence interface of Rh(111) with Al-terminated α-Al2O3(0001), in which the guest changes", "Mg at the interfaces of Rh (fcc), in which the other material or the faces that meet changes"], "method": "Plane-wave PAW r²SCAN, at a cutoff of 540 eV, with no spin–orbit coupling, zero-point energy or entropy. The periodic cell has 164 sites and one guest for every 0.75 nm² of the interface, 9.3 Å from its images. Its size is fixed, and its second interface, whose atoms are held, is 15.2 Å away across the Rh. The learned potential PET-MAD proposed forms at the interface from 19 starts. r²SCAN relaxed 5 of those forms, mostly the likeliest to be lowest. The perfect crystal, in a cell of 108 sites, was searched likewise. The starts had the guest both on sites and in holes, and an atom that it replaces goes to the perfect crystal. A guest beside a vacancy wasn't tried, and a large one may lie lower there. Nor was it tried on the sites of the Al2O3 or inside that, where it may lie lower. Relaxations ran to 0.015 eV/Å, looser than the program's default, on 6 k-points with a Gaussian smearing of 0.25 eV. Each energy is a single point on 33 k-points, at a smearing of 0.15 eV, with a search for lower electronic states, extrapolated to no smearing. In those the program solves a few k-points and interpolates to the rest, which isn't its default, and the search's trials take a coarser mesh. The other cells' meshes are about as dense. The other methods are such single points on r²SCAN's lowest structures, scaled to their own volume of Rh: PBEsol (510 eV, lengths × 0.9943) and RPBE (510 eV, lengths × 1.0142). Neighbours are an element's atoms up to 1.25 times as far as its nearest. A segregation energy is a form's energy less that of the guest's lowest form in the perfect crystal, so a negative one means that the interface binds it. Whether the guest would dissolve or precipitate isn't tested.", "known_errors": "In our tests on 6 cases at interfaces, twice the area moved the lowest segregation energy by 0.04 eV on average (8% of the mean size, and at most 0.11 eV), and the change in the work of separation by 0.07 eV on average (8% of the mean size, and at most 0.18 eV). Harder searches on other potentials found a form over 0.05 eV lower, in the bulk or at the interface, in none of 20 random cases, and on the faces in 4 of 20. None of those tests had a compound wire or SiO2. ", "lab_check": "Too few measurements could be compared to pass or fail our segregation energies at interfaces. Against the only one, a loosely measured enthalpy at Al's interface with Al₂O₃, r²SCAN bound the guest too weakly, by 57% of the measured size.", "clean_interface": {"method": "r²SCAN", "surface_cells_of_wire_and_partner": [3, 1], "angle_between_their_shortest_lattice_vectors_deg": 30.0, "wire_strain_percent": 0, "partner_principal_strains_percent": [-2.2, -2.2], "wire_thickness_A": 15.2, "partner_thickness_A": 9.7, "wire_atoms_in_a_full_layer": 12, "wire_atoms_added_at_the_interface": 0, "wires_outer_layers": [{"atoms": 12, "spacing_from_the_partners_first_layer_A": 1.94}], "pairs_across_the_interface": {"Rh-Al": {"shortest_A": 2.54, "within_3.16_A": {"pairs_per_nm2": 16.0, "mean_A": 2.54}}, "Rh-O": {"shortest_A": 2.33, "within_2.5_A": {"pairs_per_nm2": 16.0, "mean_A": 2.33}}}, "work_of_separation_J_m2": 1.43, "work_of_parting_one_layer_within_the_wire_J_m2": 4.7, "found_by": "learned potentials' searches over translations and the number of the wire's atoms, with the lowest forms relaxed in r²SCAN. The orientation and termination were chosen, and the interface was kept sharp.", "works_between_the_materials": "They're of this form in a slab with the oxide's far face bare, since a second interface raises them."}, "doubts": ["Some of these results are doubtful; see the notes after them."], "in_the_perfect_crystal": [{"form": "in place of Rh", "r²SCAN": {"site_without_the_guest": {"neighbours": "12 Rh at a mean 2.69 Å", "Voronoi_volume_A3": 13.7}, "guest_to_neighbours_A": {"Rh": [2.7, 2.7, 2.7, 2.7, 2.7, 2.7, 2.7, 2.7, 2.7, 2.7, 2.7, 2.7]}, "guest_Voronoi_volume_A3": 14.0, "largest_move_of_the_host_A": 0.02, "guest_Bader_charge_e": 1.62}}], "at_the_interface": [{"form": "in place of Rh, 1.0 Å from the plane (the tightest site)", "such_places_per_nm2": 15.99, "r²SCAN": {"site_without_the_guest": {"neighbours": "1 O at a mean 2.33 Å, 1 Al at a mean 2.54 Å and 9 Rh at a mean 2.69 Å", "Voronoi_volume_A3": 13.5}, "guest_to_neighbours_A": {"O": [2.09], "Al": [2.61], "Rh": [2.61, 2.62, 2.66, 2.68, 2.82, 2.82, 2.84, 2.84, 2.9]}, "guest_Voronoi_volume_A3": 13.9, "largest_move_of_the_host_A": 0.18, "guest_Bader_charge_e": 1.63, "segregation_energy_eV": -0.42}}, {"form": "in place of Rh, 3.1 Å from the plane", "such_places_per_nm2": 5.33, "r²SCAN": {"site_without_the_guest": {"neighbours": "12 Rh at a mean 2.68 Å", "Voronoi_volume_A3": 13.5}, "guest_to_neighbours_A": {"Rh": [2.66, 2.66, 2.66, 2.69, 2.69, 2.69, 2.69, 2.69, 2.69, 2.7, 2.7, 2.7]}, "guest_Voronoi_volume_A3": 13.7, "largest_move_of_the_host_A": 0.04, "guest_Bader_charge_e": 1.62, "segregation_energy_eV": -0.31}}, {"form": "in place of Rh, 3.2 Å from the plane", "such_places_per_nm2": 5.33, "r²SCAN": {"site_without_the_guest": {"neighbours": "12 Rh at a mean 2.68 Å", "Voronoi_volume_A3": 13.5}, "guest_to_neighbours_A": {"Rh": [2.66, 2.66, 2.66, 2.69, 2.69, 2.69, 2.69, 2.69, 2.69, 2.69, 2.7, 2.7]}, "guest_Voronoi_volume_A3": 13.7, "largest_move_of_the_host_A": 0.03, "guest_Bader_charge_e": 1.62, "segregation_energy_eV": -0.31}}, {"form": "in place of Rh, 3.1 Å from the plane (the roomiest site)", "such_places_per_nm2": 5.33, "r²SCAN": {"site_without_the_guest": {"neighbours": "12 Rh at a mean 2.70 Å", "Voronoi_volume_A3": 13.8}, "guest_to_neighbours_A": {"Rh": [2.69, 2.69, 2.69, 2.69, 2.69, 2.69, 2.7, 2.7, 2.7, 2.77, 2.77, 2.77]}, "guest_Voronoi_volume_A3": 14.1, "largest_move_of_the_host_A": 0.05, "guest_Bader_charge_e": 1.62, "segregation_energy_eV": -0.31}}], "lowest_form": {"segregation_energy_eV": {"r²SCAN": -0.42, "PBEsol": -0.52, "RPBE": -0.47}, "agreement": "The methods agree on the sign. In r²SCAN, PBEsol and RPBE the interface binds the guest. They span 0.10 eV, or 19% of the largest."}, "cohesion": {"method": "The cell is parted between its two materials by 13 Å of vacuum, with a dipole correction, and relaxed. The change in the work of separation is the guest's energy on the faces less that in its lowest form at the interface (Rice and Wang's measure), so a positive one strengthens it and a negative one embrittles it. This is ideal brittle parting, with no plasticity, and it matters only as far as the guest gathers there. r²SCAN relaxed 2 of the potential's forms on the faces. The two materials stay joined at the cell's second interface.", "lab_check": "This sort missed its lab check, of the sign of a guest's effect on adhesion. With the guest in the lowest form that counted on either face, r²SCAN (in some cases r²SCAN+rVV10) had the right sign in 12 of 13 cases where it lowers a measured adhesion, and in 6 of 11 where it raises one (3 of 11 before we found values on oxides' faces unsound, and stopped counting them). With the guest kept on the wire's face those were 9 of 13 and 9 of 11. Most of the measurements are loose, and a bare face can be far more reactive than a real one.", "doubts": ["Some of these results are doubtful; see the notes after them."], "with_the_guest_on_the_face_of_the_wire": {"form": "in place of Rh, 0.4 Å beyond the outermost plane of the face of Rh", "r²SCAN": {"site_without_the_guest": {"neighbours": "9 Rh at a mean 2.68 Å"}, "guest_off_that_site_A": 0.4, "guest_to_neighbours_A": {"Rh": [2.75, 2.75, 2.75, 2.75, 2.75, 2.75, 2.94, 2.94, 2.94]}, "largest_move_of_the_host_A": 0.04, "guest_Bader_charge_e": 1.55, "change_in_work_function_eV": -0.19, "segregation_energy_eV": -0.66}, "change_in_work_of_separation_eV_per_guest": {"r²SCAN": -0.24, "PBEsol": -0.27, "RPBE": -0.07}, "at_this_coverage": {"r²SCAN": {"J_m2": -0.05, "percent_of_the_clean_work": -3.6}}, "agreement": "The methods agree on the sign. In r²SCAN, PBEsol and RPBE it lowers the work of this parting, which may not be the easiest. They span 0.20 eV, or 74% of the largest."}, "with_the_guest_on_the_face_of_the_other_material": "No value is given. In this cell a guest there can trade electrons with the wire, through the second interface, which it couldn't once they were parted. ", "notes_on_the_results": {"doubts": ["In r²SCAN, on the faces, the cell without the guest is magnetic, which may be an artefact."]}}, "structure": {"about": "The lowest form at the interface, relaxed in r²SCAN, in Å, from the guest outwards. The interface is normal to z.", "cell": [[8.062, 4.655, 0.0], [-8.062, 4.655, 0.0], [0.0, 0.0, 24.9]], "atoms": "Mg 0.00 0.00 0.00; O -0.09 0.04 2.09; Al -1.56 0.92 1.89; Rh 1.19 -2.31 -0.25; Rh 2.61 0.14 -0.25; Rh -1.47 -2.20 -0.24; Rh 1.18 2.39 -0.24; Rh 1.21 0.85 -2.40; Rh -0.12 -1.46 -2.41; Rh -2.83 0.04 -0.20; Rh -1.44 2.44 -0.20; Rh -1.45 0.85 -2.36; O 1.09 -2.24 2.12; O -1.45 -2.11 2.12; O 2.57 0.20 2.12; O 1.08 2.40 2.12; Al 2.56 -1.46 1.70; Al 1.19 0.87 3.09; Al -0.15 -1.45 3.35; O -1.45 2.59 2.13; O -2.99 0.04 2.13; Rh 2.57 -1.47 -2.37; Rh -2.80 -1.47 -2.39; Rh -0.12 3.17 -2.40; Al -1.48 -3.78 1.73; Al -2.84 -1.47 3.11; O 1.20 -0.58 4.28; O -0.07 1.60 4.27; O -1.57 -0.71 4.27; Rh 3.99 -2.30 -0.22; Rh -0.05 -4.62 -0.22; Al -0.14 3.22 3.37; Rh 1.22 -3.80 -2.40; Rh 3.91 0.86 -2.42; Rh -4.09 -2.29 -0.22; Rh -1.45 -3.80 -2.38; Rh 1.22 -0.69 -4.57; Rh -1.46 -0.69 -4.57; Rh -0.12 1.63 -4.57; Rh -4.14 0.86 -2.41; Al 1.20 -3.77 3.10; O 3.96 2.33 2.13; O 3.98 -2.32 2.14; O 2.45 1.60 4.29; Al 3.88 0.87 3.36; Rh 5.21 0.04 -0.21; O -0.06 -3.05 4.29; O -2.82 1.74 4.27; Al -4.19 0.87 3.37; Rh -5.48 0.14 -0.21; Rh -0.12 -3.03 -4.59; Al -1.49 0.87 5.23; Rh 2.57 1.64 -4.59; O 5.11 0.08 2.13; Rh -2.81 1.64 -4.58; O 2.45 -3.05 4.29; Al 1.20 0.87 5.70; O 3.97 -0.73 4.30; O -5.49 0.21 2.13; O -2.83 -2.91 4.29; Al -5.52 -1.45 1.73; Rh 5.26 -1.48 -2.40; O -4.09 -0.74 4.30; Al 2.54 -1.45 5.22; Rh 2.56 -3.02 -4.57; Rh 3.91 -0.69 -4.57; Rh -2.80 -3.02 -4.57; Rh -5.49 -1.48 -2.38; Rh -4.15 -0.69 -4.57; Al 5.22 -1.43 3.11; O -0.24 0.13 6.49; Al -2.84 -1.46 5.71; Al -1.49 -3.78 5.23; Rh -0.12 0.08 -6.77; Al 1.20 -3.78 5.71; O 1.29 -2.16 6.49; O 2.56 -0.01 6.49; O -1.47 2.32 6.49; O -2.74 0.17 6.49; O -1.47 -2.33 6.49; O 1.28 2.49 6.49; Rh 1.22 -2.24 -6.78; Rh 2.57 0.08 -6.78; Rh -1.47 -2.24 -6.78; Rh 1.22 2.41 -6.78; Rh -2.81 0.08 -6.78; Rh -1.47 2.41 -6.78; Al -0.14 -1.46 7.55; Al -5.52 -1.46 5.23; O 6.49 -0.72 4.30; O 3.79 -2.19 6.49; Al 5.24 -1.45 5.71; O 3.78 2.46 6.50; Al -1.48 0.87 7.81; Rh 6.60 -0.70 -4.57; O -6.86 -0.57 4.29; Rh 3.91 -2.25 -6.77; Rh -0.12 -4.57 -6.77; Al -0.14 3.20 7.55; Rh -6.83 -0.70 -4.57; Rh -4.16 -2.25 -6.77; O 8.01 0.02 2.13; Al 2.55 -1.46 7.80; O 5.32 0.17 6.50; O -5.50 -0.01 6.50; Al 3.89 0.87 7.56; Rh 5.25 0.08 -6.78; Al -4.17 0.87 7.55; Rh -5.50 0.08 -6.78; O 1.17 -0.74 8.67; Al -1.48 -3.78 7.81; O -1.41 -0.68 8.67; O -0.17 1.71 8.67; Rh 1.22 0.86 -8.96; Rh -0.13 -1.46 -8.98; Rh -1.47 0.86 -8.98; O -0.17 -2.94 8.67; O 2.63 1.65 8.67; O -2.86 1.58 8.67; Al 1.21 0.87 9.26; Rh 2.56 -1.46 -8.98; Rh -2.82 -1.46 -8.96; O 3.86 -0.61 8.67; Rh -0.13 3.19 -8.98; O 2.63 -3.01 8.67; O 1.17 3.91 8.67; O -4.21 -0.61 8.67; Al -5.51 -1.46 7.81; Al -2.82 -1.46 9.26; Rh 1.22 -3.79 -8.96; Rh 3.90 0.86 -8.99; Rh -1.47 -3.79 -8.98; Rh -4.16 0.86 -8.99; Al 1.21 -3.78 9.26; O 7.82 0.14 6.50; O 5.20 1.58 8.67; Rh 5.25 -1.46 -8.97; Rh -5.50 -1.46 -8.98; Al 5.24 -1.46 9.26; O 6.66 -0.68 8.67; Rh 1.21 -0.67 -11.15; Rh -0.12 1.63 -11.15; Rh -1.49 -0.69 -11.15; Rh -0.12 -3.02 -11.15; Rh 2.54 1.64 -11.15; Rh -0.15 0.09 11.59; Rh -2.82 1.65 -11.15; Rh 2.54 -3.02 -11.15; Rh 3.91 -0.69 -11.15; Rh 1.20 -2.22 11.59; Rh 2.56 0.09 11.59; Rh -2.82 -3.00 -11.15; Rh -1.47 -2.24 11.59; Rh 1.20 2.43 11.59; Rh -4.15 -0.69 -11.15; Rh -2.83 0.11 11.59; Rh -1.47 2.42 11.59; Rh 3.88 -2.24 11.59; Rh -0.15 -4.57 11.59; Rh -4.18 -2.24 11.59; Rh 5.24 0.11 11.59; Rh -5.50 0.09 11.59; Rh 6.57 -0.69 -11.15; Rh -6.85 -0.67 -11.15"}, "notes_on_the_results": {"doubts": ["Some forms at the interface were set aside, since their host stayed below the clean cell's energy without the guest. So that cell isn't its own lowest form.", "A form at the interface that relaxed about 0.5 eV lower isn't counted, since in it the host took a lower form of its own, whose gain isn't in that figure.", "In r²SCAN, at the interface, the cell without the guest is magnetic, which may be an artefact."]}, "run_times": ["relaxations with the learned potential PET-MAD, which propose the guest's sites, 3 runs (108 to 164 atoms): 161 to 342 s each on 16 vCPUs (AMD EPYC, Intel Xeon).", "r²SCAN relaxation, 11 runs (108 to 164 atoms): 141 to 2,216 s each on 8 vCPUs (AMD EPYC, AMD EPYC 9755, Intel Xeon).", "r²SCAN single point, with a search for lower electronic states, in the DFT code, 8 runs (108 to 164 atoms): 40 to 174 s each on one H100.", "r²SCAN single point, with a search for lower electronic states, in the DFT code (108 atoms): 371 s on 16 vCPUs (AMD EPYC).", "PBEsol stresses of the perfect crystal, for its lattice, in the DFT code (1 atoms): 6 s on 16 vCPUs (AMD EPYC).", "PBEsol single point, with a search for lower electronic states, in the DFT code (108 atoms): 198 s on 16 vCPUs (AMD EPYC).", "PBEsol single point, with a search for lower electronic states, in the DFT code, 2 runs (108 to 164 atoms): 31 to 33 s each on one H200.", "RPBE stresses of the perfect crystal, for its lattice, in the DFT code (1 atoms): 5 s on 16 vCPUs (AMD EPYC).", "RPBE single point, with a search for lower electronic states, in the DFT code (108 atoms): 410 s on 16 vCPUs (AMD EPYC).", "RPBE single point, with a search for lower electronic states, in the DFT code, 5 runs (108 to 164 atoms): 22 to 61 s each on one H100.", "PBEsol single point, with a search for lower electronic states, in the DFT code, 3 runs (164 atoms): 33 to 54 s each on one H100.", "r²SCAN relaxation (164 atoms): 21 s on one H200.", "r²SCAN relaxation, 3 runs (164 atoms): 17 to 24 s each on one H100."]}